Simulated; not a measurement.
{"material": "amorphous B₇₄N₂₆ at 2.911 g/cm³", "family": "covalent amorphous films", "design": {"base": "B", "second": "N", "second_percent": 26, "third": null, "third_percent": 0, "fourth": null, "fourth_percent": 0, "packing": 97}, "nominal_atomic_percent": {"B": 74.0, "N": 26.0}, "method": "One cell of this glass, which learned potentials quenched from the melt and DFT then relaxed. One cell's values scatter about the glass's. Springs hindered gas molecules from forming while it was hot, and where there is Si they also hinder any O from bonding to C or H. The density is an input. So fast a quench leaves far more dangling bonds than a real film has, and the composition may really crystallise or unmix. VASP then calculated the cells in r²SCAN+rVV10 at one k-point, without spin. A cell counts as relaxed if no force is over 0.15 eV/Å. A learned potential proposes how the ions follow a strain or a field, and directions in which it slides are pinned. That can leave one cell's modulus a fifth too high. The moduli are Voigt's averages, an upper bound. Neighbours are counted within 0.4 Å of the sum of their covalent radii but not across four-membered rings, and their means are over the atoms other than hydrogen. The mean bond length averages each kind of bond's median, and leaves out bonds to hydrogen. The formation energy is from the elements' crystals and molecules, whose runs had their own cutoff and k-meshes, with no correction. The electrons' responses are plain r²SCAN's. The spectrum is of independent electrons on a finer mesh, with the empty bands raised by HSE06's shift. The index is at 633 nm, from ε∞ in a finite field, with that spectrum's dispersion. A defect's absorption can pull a cell's index below √ε∞.", "check_against_measurements": {"summary": "Against measurements on deposited films, at their measured densities, this method's mean error, and its root-mean-square error in a change, were: Young's modulus 15% high and 31% (9 cases, and 4 with no value); index 31% high and 76% (10 cases, and 7 with no value); dielectric constant κ 4% low and 23% (13 cases, and 1 with no value). Over amorphous materials of all sorts, they were 1% high and 2% for 50 bond lengths, and 1% high and 13% for 53 coordination numbers. The index did no better than predicting no change. No formation energy or thermal conductivity was compared.", "properties": {"Young's modulus": {"bar": "missed, with an error in a change of 31%, against a bar of 22% and 143% for predicting no change", "least_change_taken_as_resolved": "37%"}, "dielectric constant κ": {"bar": "missed, with an error in a change of 23%, against a bar of 15% and 40% for predicting no change", "least_change_taken_as_resolved": "27%"}, "mean bond length": {"bar": "missed, with an error in a change of 2.7% among films, against a bar of 2% and 22% for predicting no change", "least_change_taken_as_resolved": "4%"}, "mean coordination number": {"bar": "missed, with an error in a change of 13% (15% among films), against a bar of 10% and 69% for predicting no change", "least_change_taken_as_resolved": "17%"}}, "failed": {"refractive index": "an error in a change of 76%, against a bar of 3.5% and 18% for predicting no change"}}, "atoms_in_the_cell": {"B": 74, "N": 26}, "density_g_per_cm3": 2.911, "youngs_modulus_gpa": 466.861, "mean_coordination": 4.82, "mean_bond_length_angstrom": 1.682, "formation_energy_ev_per_atom": -0.252, "pressure_gpa": 9.025, "bulk_modulus_gpa": 274.602, "shear_modulus_gpa": 191.864, "hse06_gap_between_levels_at_gamma_ev": 0.575, "failures": ["It gave no response to a field. Its ε∞ was very uneven or far too large, as a level in the gap can make it, and is left out."], "structure_from_the_learned_potential": {"cubic_cell_side_angstrom": 8.724, "positions_angstrom": {"B": [[1.793, 3.558, 4.145], [3.643, 2.723, 8.165], [5.7, 2.019, 3.899], [4.133, 8.521, 7.362], [3.069, 1.145, 2.628], [3.889, 7.162, 1.162], [6.018, 0.327, 5.875], [5.23, 8.12, 0.616], [0.971, 0.692, 4.475], [8.681, 1.518, 3.196], [5.575, 4.554, 6.987], [8.429, 4.127, 1.523], [0.67, 2.005, 0.163], [0.06, 0.797, 1.487], [1.764, 1.905, 3.614], [4.844, 2.302, 0.53], [6.504, 5.287, 0.505], [1.787, 4.759, 6.939], [7.202, 3.909, 4.377], [5.56, 7.067, 1.977], [2.15, 5.778, 2.198], [8.284, 8.141, 6.078], [3.251, 3.981, 6.869], [2.746, 4.284, 1.232], [2.05, 8.346, 2.542], [4.244, 6.233, 8.289], [1.829, 6.537, 4.588], [4.658, 0.849, 1.409], [7.619, 0.819, 4.194], [8.584, 7.651, 3.566], [6.455, 7.08, 7.459], [7.314, 5.754, 2.926], [0.206, 3.931, 4.114], [3.688, 1.056, 5.756], [8.603, 3.827, 5.793], [5.432, 1.977, 7.631], [3.246, 1.532, 0.811], [1.471, 6.258, 6.217], [4.359, 3.971, 0.664], [2.657, 2.231, 6.742], [5.346, 4.202, 2.472], [0.01, 6.736, 8.193], [7.893, 3.118, 2.909], [7.115, 7.614, 1.169], [2.867, 6.031, 7.201], [4.874, 0.689, 3.037], [2.755, 2.44, 5.008], [4.037, 1.645, 4.184], [1.251, 3.434, 0.876], [2.909, 7.081, 5.892], [2.288, 2.746, 2.114], [7.347, 3.203, 8.121], [7.104, 2.821, 5.771], [0.371, 5.696, 2.079], [2.829, 4.343, 2.957], [5.96, 6.105, 5.07], [0.025, 2.188, 6.457], [1.927, 0.554, 6.815], [0.406, 2.454, 1.842], [6.042, 7.746, 4.722], [1.301, 6.076, 0.624], [2.133, 1.509, 8.24], [3.909, 7.24, 3.513], [1.332, 5.191, 3.624], [1.395, 4.662, 8.521], [7.862, 5.493, 5.983], [6.042, 1.012, 0.47], [2.7, 6.902, 8.687], [2.851, 8.675, 8.494], [1.218, 7.724, 0.22], [4.312, 3.31, 4.624], [4.441, 5.371, 4.778], [1.634, 3.378, 6.009], [7.341, 0.745, 8.074]], "N": [[3.039, 8.485, 6.19], [6.102, 5.544, 2.042], [1.26, 7.989, 3.877], [4.394, 4.268, 5.923], [7.094, 8.47, 6.941], [6.367, 3.207, 3.161], [5.072, 7.461, 7.94], [8.256, 2.027, 7.896], [3.403, 6.543, 4.634], [6.45, 5.784, 6.535], [1.088, 8.495, 1.439], [3.007, 7.093, 2.364], [4.23, 4.383, 3.525], [0.076, 6.706, 6.591], [8.093, 6.907, 2.429], [7.467, 0.356, 0.839], [0.599, 0.704, 5.985], [4.906, 0.927, 6.689], [7.194, 5.413, 4.372], [6.294, 3.169, 7.077], [5.202, 7.886, 3.352], [7.404, 4.118, 0.415], [7.633, 8.086, 4.578], [7.292, 6.636, 8.714], [5.133, 5.004, 8.474], [6.641, 1.519, 5.054]]}}, "structure_relaxed_by_dft": {"cubic_cell_side_angstrom": 8.724, "positions_angstrom": {"B": [[1.755, 3.644, 4.299], [3.686, 2.727, 8.136], [5.64, 2.039, 3.909], [4.172, 8.58, 7.402], [2.988, 1.184, 2.729], [3.87, 7.25, 1.16], [6.009, 0.317, 5.844], [5.069, 8.238, 0.419], [1.065, 0.689, 4.488], [8.64, 1.555, 3.167], [5.58, 4.544, 6.964], [8.504, 4.117, 1.42], [0.657, 1.819, 0.129], [0.053, 0.721, 1.459], [1.637, 2.055, 3.608], [4.85, 2.419, 0.554], [6.497, 5.28, 0.464], [1.711, 4.781, 7.02], [7.178, 3.9, 4.378], [5.578, 7.141, 1.909], [2.206, 5.805, 2.299], [8.275, 8.146, 6.04], [3.195, 4.057, 6.916], [2.708, 4.438, 1.179], [2.067, 8.368, 2.559], [4.25, 6.238, 8.178], [1.848, 6.541, 4.6], [4.682, 0.95, 1.403], [7.581, 0.815, 4.176], [8.61, 7.608, 3.567], [6.46, 7.055, 7.403], [7.204, 5.823, 2.938], [0.15, 3.739, 4.043], [3.701, 1.064, 5.784], [8.548, 3.781, 5.707], [5.441, 1.978, 7.644], [3.264, 1.651, 0.898], [1.444, 6.231, 6.254], [4.246, 4.04, 0.492], [2.708, 2.24, 6.805], [5.38, 4.244, 2.556], [8.67, 6.792, 8.123], [7.862, 3.095, 2.831], [7.125, 7.569, 1.182], [2.85, 6.043, 7.243], [4.803, 0.712, 3.035], [2.687, 2.427, 5.047], [4.001, 1.65, 4.219], [1.313, 3.244, 0.773], [2.91, 7.076, 5.938], [2.334, 2.728, 2.117], [7.365, 3.195, 8.085], [7.08, 2.816, 5.75], [0.427, 5.629, 2.146], [2.818, 4.309, 2.968], [5.955, 6.116, 5.039], [0.042, 2.196, 6.435], [1.895, 0.587, 6.814], [0.369, 2.384, 1.769], [6.034, 7.75, 4.688], [1.546, 5.902, 0.774], [2.189, 1.457, 8.281], [3.931, 7.264, 3.545], [1.398, 5.19, 3.656], [1.324, 4.587, 8.62], [7.866, 5.466, 5.938], [6.052, 1.039, 0.466], [2.731, 6.934, 8.701], [3.367, 0.025, 0.176], [1.147, 7.519, 0.329], [4.282, 3.295, 4.634], [4.448, 5.386, 4.777], [1.621, 3.358, 6.125], [7.331, 0.721, 8.042]], "N": [[3.013, 8.486, 6.292], [6.058, 5.532, 2.013], [1.279, 7.999, 3.902], [4.353, 4.269, 5.923], [7.097, 8.473, 6.9], [6.346, 3.21, 3.137], [5.091, 7.442, 7.822], [8.253, 1.993, 7.868], [3.433, 6.569, 4.669], [6.461, 5.763, 6.498], [1.07, 8.415, 1.445], [3.042, 7.142, 2.403], [4.232, 4.367, 3.53], [0.049, 6.714, 6.555], [8.132, 6.832, 2.433], [7.446, 0.316, 0.812], [0.613, 0.722, 5.962], [4.938, 0.948, 6.68], [7.185, 5.404, 4.322], [6.288, 3.151, 7.066], [5.208, 7.907, 3.318], [7.429, 4.131, 0.355], [7.652, 8.101, 4.537], [7.274, 6.626, 8.694], [5.134, 5.028, 8.417], [6.627, 1.522, 5.019]]}}, "run_times": ["melt and quenches on learned NEPs in LAMMPS, and an anneal on PET-MAD-S 1.6, 6 runs (100 atoms): 3,503 to 7,493 s each on 4 vCPUs (AMD EPYC, Intel Xeon).", "r²SCAN+rVV10 relaxation in VASP, 6 runs (100 atoms): 472 to 988 s each on 16 vCPUs (AMD EPYC, Intel Xeon).", "r²SCAN response to a field in VASP, 3 runs (100 atoms): 328 to 800 s each on 16 vCPUs (AMD EPYC, Intel Xeon).", "r²SCAN+rVV10 force constants in VASP, 2 runs (100 atoms): 364 to 582 s each on 16 vCPUs (AMD EPYC).", "r²SCAN+rVV10 elastic constants in VASP, 5 runs (100 atoms): 613 to 1,477 s each on 16 vCPUs (AMD EPYC, Intel Xeon).", "HSE06 levels in VASP, 4 runs (100 atoms): 60 to 73 s each on 16 vCPUs (AMD EPYC).", "r²SCAN optical spectrum in VASP, 4 runs (100 atoms): 165 to 293 s each on 16 vCPUs (AMD EPYC, Intel Xeon).", "r²SCAN+rVV10 elastic constants in VASP, with no result: 358 s on 16 vCPUs (Intel Xeon).", "r²SCAN+rVV10 force constants in VASP, with no result: 472 s on 16 vCPUs (AMD EPYC).", "r²SCAN response to a field in VASP, with no result: 1,891 s on 16 vCPUs (AMD EPYC)."]}